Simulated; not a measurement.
{"formula": "KN3", "space_group": "I4/mcm", "property": "relaxed structure and ground state", "method": {"name": "PBE+D3", "program": "dft", "in_general": "The crystal is relaxed with density functional theory in a plane-wave PAW code, using PBE+D3, with spin. That is PBE, a GGA functional, with the D3(BJ) correction for dispersion forces. DFT starts from a learned potential's guess (PET-MAD or PET-OMat) where that lies near the starting structure, and from the starting structure too where the guess goes far. A few collinear magnetic orders are tried wherever a moment survives, and the relaxation keeps the starting symmetry unless such an order lowers it. All this is at 0 K, for perfectly ordered crystals, without zero-point energy, spin–orbit coupling or a Hubbard U."}, "structure": {"cell": {"a": 6.112, "c": 7.059}, "sites": [["K", "4a", 0, 0, 0.25], ["N", "4d", 0, 0.5, 0], ["N", "8h", 0.137, 0.637, 0]], "relaxed_in": "PBE+D3", "starting_structure": "a measured one from the Crystallography Open Database", "before_relaxation": {"space_group": "I4/mcm", "cell": {"a": 6.094, "c": 7.056}, "sites": [["K", "4a", 0, 0, 0.25], ["N", "4d", 0, 0.5, 0], ["N", "8h", 0.133, 0.633, 0]]}}, "values": {"volume_Å3_per_atom": 16.48, "density_g_per_cm3": 2.04, "formation_energy_eV_per_atom": -0.215, "band_gap_eV": 4.21, "least_direct_gap_eV": 4.21, "magnetic_order": "none"}, "measured": ["Measured at an unlisted temperature: a = 6.094 Å and c = 7.056 Å (Frevel, Journal of the American Chemical Society, 1936; COD 1010391). Cells that old were often given in kX units, and so may be 0.2% too short. The relaxed volume is 0.6% larger. In the measured cell, the relaxed fractional coordinates put every atom within 0.04 Å of its measured place."], "notes_on_the_results": {"notes": ["Relaxed KN₃: space group I4/mcm, 8 atoms in the primitive cell, 16.48 Å³ per atom, 2.04 g/cm³", "Neighbours: K has 8 N at 2.96 Å [KN₈ square antiprism; 8 more N at 3.53 Å]. N1 has 2 N at 1.18 Å (180° apart). N2 has 1 N at 1.18 Å and 4 K at 2.96 Å. The shortest K–K distance is 3.53 Å.", "Formation energy: −0.215 eV per atom, from bcc K (space group Im-3m) and N₂ molecules.", "Magnetism: no moments survive from a start with parallel spins.", "Band gap (PBE+D3): 4.21 eV, direct, at the zone-boundary point k = (0, 0, 1). Here k is in the reciprocal axes of the conventional cell."]}, "run_times": {"this_calculation": ["PBE+D3 single point, 2 runs (8 atoms): 1 s (7×7×7 k-mesh) and 5 s (4×4×4 k-mesh, spin-polarised) on 4 vCPUs (AMD EPYC).", "PBE+D3 relaxation (8 atoms, 4×4×4 k-mesh, 4 steps): 6 s on 4 vCPUs (AMD EPYC).", "PBE+D3 single point with band energies, 2 runs (8 atoms, 4×4×4 k-mesh): 2 s (bands at 57 k-points) and 2 s (bands at 13 k-points) on 4 vCPUs (AMD EPYC).", "s-dftd3, D3 dispersion energies at several volumes (8 atoms): 1 s on 4 vCPUs (AMD EPYC).", "Together these used 68 vCPU-seconds."]}}